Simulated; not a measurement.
{"formula": "TiTaCr4", "space_group": "F-43m", "property": "relaxed structure and formation energy", "method": {"name": "r²SCAN", "program": "dft", "known_error": "On alloys and other crystals with few anions or none in our tests, it missed measured formation enthalpies by 0.05 eV per atom and volumes by 1.5% on average. Its competing phases and elements may have used any of our builds. Put on one zero, their energies agreed within 0.13 meV per atom in nine of ten, but about one magnetic run in fifty ended in another state."}, "notes": ["A learned potential took the relaxation's first steps, and DFT finished it. No distortion of lower symmetry was looked for, except any that an order of spins or orbitals brings, so the crystal may be unstable against one.", "The values with spin–orbit coupling rest on a further run, with no atom moved. All the others leave it out.", "The hull is built from a list of measured and predicted phases of these elements, in the same method. Most of those were relaxed by a learned potential and then loosely by DFT, which in a few left the potential's cell as it was.", "In our tests the cohesive energies of 22 transition metals missed by 0.4 eV per atom on average, and a compound carries its elements' errors in proportion.", "The states at the Fermi level are averaged over about 0.1 eV.", "The formation energy is relative to ω-Ti (lower in r²SCAN than its usual form), bcc Ta and antiferromagnetic bcc Cr.", "Our list of phases has no other structure of this formula, so none was compared.", "r²SCAN puts the magnetic metals Cr, Fe and Co too low in energy beside many of their compounds, so one that has been made can seem unstable, most of all where that element is among its competing phases. In our tests, the formation energies of CoSb, Co₂P, Zr₂Co, HfCo₂, FeGe, FeSi and Cr₃Si lay about 0.1 to 0.2 eV per atom above measured ones, but those of Pt's alloys with Cr or Fe (CrPt₃, FePt, FePt₃ and Fe₃Pt) lay about as far below."], "structure": {"cell": {"a": 6.857}, "sites": [["Ti", "4a", 0, 0, 0], ["Ta", "4c", 0.25, 0.25, 0.25], ["Cr", "16e", 0.6251, 0.6251, 0.6251]], "relaxed_in": "r²SCAN", "before_relaxation": {"source": "a calculated one from the Open Quantum Materials Database", "space_group": "F-43m", "cell": {"a": 6.858}, "sites": [["Ti", "4a", 0, 0, 0], ["Ta", "4c", 0.25, 0.25, 0.25], ["Cr", "16e", 0.6251, 0.6251, 0.6251]]}}, "values": {"formation_energy_eV_per_atom": 0.048, "energy_above_hull_meV_per_atom": 50, "cohesive_energy_eV_per_atom": 4.38, "band_gap_eV": 0.0, "states_at_fermi_level_per_eV_per_atom": 0.54, "unenhanced_sommerfeld_coefficient_mJ_per_K2_per_mol_of_atoms": 1.26, "density_g_per_cm3": 9.0, "volume_Å3_per_atom": 13.43, "magnetic_order": "none", "formation_energy_with_spin_orbit_eV_per_atom": 0.046, "band_gap_with_spin_orbit_eV": 0.0, "states_at_fermi_level_with_spin_orbit_per_eV_per_atom": 0.54, "dimensions_of_bonding": 3, "is_polar": false, "nearest_neighbours_Å": {"Cr–Cr": 2.42, "Ta–Cr": 2.84, "Ti–Cr": 2.84}, "neighbours": {"Ti": "12 Cr at 2.84 Å and 4 Ta at 2.97 Å", "Ta": "12 Cr at 2.84 Å and 4 Ti at 2.97 Å", "Cr": "6 Cr (3 at 2.42 and 3 at 2.43 Å), 3 Ti at 2.84 Å and 3 Ta at 2.84 Å [icosahedron]"}, "lowest_mixture_of_other_formulas": [{"formula": "Cr", "share_of_atoms": 0.667}, {"formula": "Ta", "space_group": "P-42_1m", "share_of_atoms": 0.167, "formation_energy_eV_per_atom": -0.01, "lies_below_the_elements_reference": true, "structure_is_from": "the Materials Project"}, {"formula": "Ti", "share_of_atoms": 0.167}], "energy_above_that_mixture_meV_per_atom": 50}, "notes_on_the_results": {"notes": ["The relaxed crystal is itself among the listed phases, one from OQMD.", "No lower state came from starting with parallel or opposed spins."]}, "run_times": {"relaxation_and_ground_state": ["The learned potential PET-OMat, first guess at the structure, which DFT may not use (6 atoms): 10 s on 4 vCPUs (AMD EPYC).", "r²SCAN single point, 18 runs: from 5 s (6 atoms, 432 k-points, light settings) to 50 s (12 atoms, 216 k-points, spin-polarised, light settings) on 4 vCPUs (AMD EPYC), summing to 6.5 min.", "r²SCAN relaxation (6 atoms, 8×8×8 k-mesh, 4 steps): 10 s on 4 vCPUs (AMD EPYC).", "r²SCAN relaxation, 3 runs (12 atoms): from 15 s (256 k-points, 5 steps) to 51 s (216 k-points, spin-polarised, 8 steps) on 16 vCPUs (AMD EPYC), summing to 1.9 min.", "r²SCAN single point with band energies (6 atoms, 8×8×8 k-mesh, bands at 108 k-points): 12 s on 4 vCPUs (AMD EPYC).", "r²SCAN single point with density of states (6 atoms, 6×6×6 k-mesh, 12×12×12 k-mesh for the density of states): 9 s on 4 vCPUs (AMD EPYC).", "r²SCAN+SOC single point with density of states (6 atoms, 6×6×6 k-mesh, 12×12×12 k-mesh for the density of states): 11 s on 16 vCPUs (AMD EPYC).", "Together these used 62 vCPU-minutes."]}}